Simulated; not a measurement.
{"formula": "Bi3As", "space_group": "Pmm2", "property": "relaxed structure and formation energy", "method": {"name": "r²SCAN+rVV10", "program": "dft"}, "notes": ["A learned potential took the relaxation's first steps, and DFT finished it. No distortion of lower symmetry was looked for, except any that an order of spins or orbitals brings, so the crystal may be unstable against one.", "The values with spin–orbit coupling rest on a further run, with no atom moved. All the others leave it out. In our tests on four compounds of Pb, formation energies lay 0.12 eV per atom below measured enthalpies on average without the coupling, and 0.03 below with it.", "The hull is built from a list of measured and predicted phases of these elements, in the same method. Most of those were relaxed by a learned potential and then loosely by DFT, which in a few left the potential's cell as it was.", "Without spin–orbit coupling, which lowers free atoms of Tl, Pb, Bi and Po, the cohesive energy is too high.", "The states at the Fermi level are averaged over about 0.1 eV.", "A label such as Bi1 counts that element's sites, in the structure's order.", "The formation energy is relative to rhombohedral Bi and grey As."], "values": {"formation_energy_eV_per_atom": 0.043, "energy_above_hull_meV_per_atom": 66, "cohesive_energy_eV_per_atom": 2.63, "band_gap_eV": 0.0, "states_at_fermi_level_per_eV_per_atom": 0.08, "unenhanced_sommerfeld_coefficient_mJ_per_K2_per_mol_of_atoms": 0.19, "density_g_per_cm3": 9.04, "volume_Å3_per_atom": 32.22, "magnetic_order": "none", "formation_energy_with_spin_orbit_eV_per_atom": 0.066, "band_gap_with_spin_orbit_eV": 0.0, "states_at_fermi_level_with_spin_orbit_per_eV_per_atom": 0.08, "dimensions_of_bonding": 3, "is_polar": true, "nearest_neighbours_Å": {"Bi–As": 2.81, "Bi–Bi": 2.99}, "neighbours": {"Bi1": "6 Bi (2 at 2.99, 2 at 3.17 and 2 at 3.48 Å) [octahedron, uneven bonds, angles 76 to 98°]", "Bi2": "2 As at 2.81 Å (99° apart) and 2 Bi at 3.17 Å [2 more As at 3.70 Å]", "Bi3": "4 Bi (2 at 2.99 and 2 at 3.48 Å) and 2 As at 3.13 Å", "As": "4 Bi (2 at 2.81 and 2 at 3.13 Å)"}, "lowest_mixture_of_other_formulas": [{"formula": "BiAs", "space_group": "R3m", "share_of_atoms": 0.5, "formation_energy_eV_per_atom": -0.046, "structure_is_by_analogy": true}, {"formula": "Bi", "share_of_atoms": 0.5}], "energy_above_that_mixture_meV_per_atom": 66}, "structure": {"cell": {"a": 4.287, "b": 6.219, "c": 4.833}, "sites": [["Bi", "1a", 0, 0, 0], ["Bi", "1b", 0, 0.5, 0.1226], ["Bi", "1c", 0.5, 0, 0.5674], ["As", "1d", 0.5, 0.5, 0.4986]], "relaxed_in": "r²SCAN+rVV10", "before_relaxation": {"source": "a calculated one from the Alexandria database", "space_group": "Pmm2", "cell": {"a": 4.367, "b": 6.284, "c": 4.878}, "sites": [["Bi", "1a", 0, 0, 0], ["Bi", "1b", 0, 0.5, 0.1246], ["Bi", "1c", 0.5, 0, 0.5676], ["As", "1d", 0.5, 0.5, 0.4996]]}}, "notes_on_the_results": {"notes": ["Another structure of this formula, one built by analogy with a form of Bi₃Sb, in space group R3m, lies 27 meV per atom below the crystal. That structure has a formation energy of 0.016 eV per atom and 32.0 Å³ per atom, and is listed with 4 atoms in its primitive cell. On its own mesh of k-points, that structure's gap is zero in r²SCAN+rVV10.", "No moments survive from a start with parallel spins.", "Its electrons could fill whole bands, but these overlap the next by at least 0.70 eV."], "on_the_method": {"known_error": "On compounds with a large volume per atom in our tests, it missed measured formation enthalpies by 0.06 eV per atom and volumes by 1.7% on average. Its competing phases and elements may have used any of our builds. Put on one zero, their energies agreed within 0.13 meV per atom in nine of ten, but about one magnetic run in fifty ended in another state."}}, "run_times": {"relaxation_and_ground_state": ["The learned potential PET-MAD, first guess at the structure, which DFT may not use (4 atoms): 10 s on 4 vCPUs (Intel Xeon).", "r²SCAN+rVV10 single point, 3 runs (4 atoms): from 7 s (240 k-points, light settings) to 18 s (240 k-points, spin-polarised, light settings) on 4 vCPUs, summing to 34 s.", "r²SCAN+rVV10 relaxation (4 atoms, 300 k-points, 8 steps): 44 s on 4 vCPUs (Intel Xeon).", "r²SCAN+rVV10 relaxation (4 atoms, 1,638 k-points, 8 steps): 41 s on 16 vCPUs (Intel Xeon).", "r²SCAN+rVV10 single point with band energies, 2 runs (4 atoms, 336 k-points): 10 s (bands at 294 k-points) and 29 s (bands at 957 k-points) on 16 vCPUs (Intel Xeon).", "r²SCAN+rVV10 single point with band energies, 2 runs (4 atoms, 336 k-points): 13 s (bands at 23 k-points) and 17 s (bands at 21 k-points) on 4 vCPUs (Intel Xeon).", "r²SCAN+rVV10 single point with density of states (4 atoms, 1,372 k-points): 19 s on 16 vCPUs (Intel Xeon).", "r²SCAN+rVV10+SOC single point with density of states (4 atoms, 1,372 k-points): 48 s on 16 vCPUs (Intel Xeon).", "Together these used 47 vCPU-minutes."]}}